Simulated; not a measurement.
{"formula": "LaMg3", "space_group": "Fm-3m", "property": "surface energy and work function", "of": {"face": "(1 1 0)", "termination": "LaMg3, with LaMg3 at 2.65 Å beneath it as cut"}, "method": {"name": "r²SCAN on a slab", "program": "dft", "known_error": "In our r²SCAN tests, work functions were 0.2 eV too low on average and up to 0.7 (37 faces of 16 crystals), and five elements' mean surface energies within 21% of measurement; compounds' are untested."}, "notes": ["The surface stress is rough: in our test on one face of a metal, it went from 0.8 to 1.9 N/m with the mesh and the thickness.", "The cut breaks 20.1 La–Mg (3.25 to 3.75 Å) and 10.1 Mg–Mg (3.25 Å) bonds per nm², for the two new faces together.", "The slab is bare and stoichiometric. A learned potential (PET-OMat) chose its cut and starting positions, from which r²SCAN relaxed it. A reconstruction may have been missed, and no other thickness was tried."], "caution": "The crystal's structure or ground state is in some doubt; see the notes after the results.", "structure": {"cell": {"a": 7.501}, "sites": [["La", "4a", 0, 0, 0], ["Mg", "4b", 0.5, 0.5, 0.5], ["Mg", "8c", 0.25, 0.25, 0.25]], "relaxed_in": "r²SCAN", "starting_structure": "a measured one from the Crystallography Open Database", "slab": {"atoms": 24, "thickness_A": 15.9, "surface_cell": {"a": 5.3, "b": 7.5, "gamma": 90.0}}}, "values": {"surface_energy_J_per_m2": 0.91, "work_function_eV": 3.58, "tensile_surface_stress_averaged_over_directions_N_per_m": 0.7, "outer_atoms_move_out_from_slab_middle_A": {"Mg": {"least": -0.2, "greatest": 0.21}, "La": -0.04}}, "ground_state": {"method": "r²SCAN", "program": "dft", "energy_above_hull_meV_per_atom": 0, "magnetic_order": "none"}, "notes_on_the_results": {"notes": ["The remaining notes are on the crystal's structure and ground state.", "Learned potentials relaxed some other structures of this formula and put them higher, and DFT didn't calculate them, so one may still be lower."]}, "run_times": {"this_property": ["The learned potential PET-OMat, first guess at the structure, which DFT may not use (4 atoms): 9 s on 4 vCPUs (AMD EPYC).", "The learned potential PET-OMat, screening and relaxations of candidate slabs, 3 runs (at most 112 atoms): from 25 s (1 face) to 66 s (9 faces) on 16 vCPUs (AMD EPYC), summing to 2.0 min.", "r²SCAN relaxation in a fixed cell, 6 runs (cell with vacuum): from 14 s (16 atoms, 49 k-points, 4 steps) to 97 s (32 atoms, 28 k-points, 5 steps) on 16 vCPUs (AMD EPYC), summing to 4.1 min.", "r²SCAN single point, 8 runs: from 18 s (16 atoms, 121 k-points, cell with vacuum) to 97 s (32 atoms, 66 k-points, cell with vacuum) on 16 vCPUs (AMD EPYC), summing to 5.2 min.", "r²SCAN single point, 3 runs (4 atoms): from 27 s (1,815 k-points) to 51 s (2,200 k-points) on 4 vCPUs (AMD EPYC), summing to 1.8 min.", "Together these used 3.1 vCPU-hours.", "These runs were for 6 cuts of its faces together."]}}